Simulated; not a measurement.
{"formula": "K2Nb3Cl9", "space_group": "C2/m", "property": "electric field gradients and quadrupole couplings", "method": {"name": "r²SCAN+rVV10", "program": "dft", "known_error": "In our tests on 74 crystals, 83 quadrupole couplings of various elements lay typically 10% from the measured ones, and within 25% four times in five, though small ones can be far off."}, "notes": ["The gradients are for atoms at rest. Vzz is the tensor's principal value of largest size. A coupling is the size of eQVzz/h, for the isotope's tabulated quadrupole moment Q (Stone, IAEA, INDC(NDS)-0833, 2021). A site's number counts its element's sites in the structure's order.", "The remaining notes are on the crystal's structure and ground state.", "The gap of a halide in r²SCAN+rVV10 is typically 25 to 35% too narrow, by our tests."], "caution": "Some of these results are doubtful; see the notes after them.", "structure": {"cell": {"a": 10.08, "b": 16.279, "c": 9.381, "beta": 115.42}, "sites": [["K", "8j", 0.1026, 0.1611, 0.3197], ["Nb", "4i", 0.3835, 0, 0.1364], ["Nb", "8j", 0.1375, 0.4105, 0.1433], ["Cl", "4g", 0, 0.2878, 0], ["Cl", "4i", 0.172, 0, 0.6632], ["Cl", "4i", 0.237, 0, 0.3023], ["Cl", "8j", 0.0253, 0.3937, 0.3274], ["Cl", "8j", 0.1892, 0.2026, 0.6737], ["Cl", "8j", 0.2002, 0.1068, 0.9915]], "relaxed_in": "r²SCAN+rVV10", "starting_structure": "a calculated one from the Materials Project"}, "values": {"sites": {"K": {"Vzz_1e21_V_per_m2": 1.35, "asymmetry": 0.95, "isotope": "39K", "quadrupole_coupling_size_MHz": 1.97, "highest_NQR_line_MHz": 1.12}, "Nb1": {"Vzz_1e21_V_per_m2": -10.9, "asymmetry": 0.01, "isotope": "93Nb", "quadrupole_coupling_size_MHz": 84.7, "highest_NQR_line_MHz": 14.1}, "Nb2": {"Vzz_1e21_V_per_m2": -9.18, "asymmetry": 0.16, "isotope": "93Nb", "quadrupole_coupling_size_MHz": 71.1, "highest_NQR_line_MHz": 11.8}, "Cl1": {"Vzz_1e21_V_per_m2": -8.58, "asymmetry": 0.75, "Vzz_axis": "at 87° to its shortest bond (to Nb)", "isotope": "35Cl", "quadrupole_coupling_size_MHz": 16.9, "highest_NQR_line_MHz": 9.22}, "Cl2": {"Vzz_1e21_V_per_m2": -8.37, "asymmetry": 0.73, "Vzz_axis": "at 89° to its shortest bond (to Nb)", "isotope": "35Cl", "quadrupole_coupling_size_MHz": 16.5, "highest_NQR_line_MHz": 8.98}, "Cl3": {"Vzz_1e21_V_per_m2": 10.9, "asymmetry": 0.2, "Vzz_axis": "towards a neighbouring Nb", "isotope": "35Cl", "quadrupole_coupling_size_MHz": 21.6, "highest_NQR_line_MHz": 10.9}, "Cl4": {"Vzz_1e21_V_per_m2": -8.66, "asymmetry": 0.64, "Vzz_axis": "at 89° to its shortest bond (to Nb)", "isotope": "35Cl", "quadrupole_coupling_size_MHz": 17.1, "highest_NQR_line_MHz": 9.11}, "Cl5": {"Vzz_1e21_V_per_m2": 9.55, "asymmetry": 0.12, "Vzz_axis": "towards a neighbouring Nb", "isotope": "35Cl", "quadrupole_coupling_size_MHz": 18.9, "highest_NQR_line_MHz": 9.45}, "Cl6": {"Vzz_1e21_V_per_m2": -8.42, "asymmetry": 0.75, "Vzz_axis": "at 87° to its shortest bond (to Nb)", "isotope": "35Cl", "quadrupole_coupling_size_MHz": 16.6, "highest_NQR_line_MHz": 9.07}}}, "ground_state": {"method": "r²SCAN+rVV10", "program": "dft", "energy_above_hull_meV_per_atom": 0, "magnetic_order": "none"}, "notes_on_the_results": {"notes": ["By Löwdin's projections, Cl3's p orbital along the axis of Vzz holds 1.75 electrons, and the two across it 1.94 each on average; Cl4's p orbital along the axis of Vzz holds 1.87 electrons, and the two across it 1.72 each on average; Cl5's p orbital along the axis of Vzz holds 1.77 electrons, and the two across it 1.94 each on average. These counts move charge from anions to cations, so they compare only between sites with like neighbours, and to about 0.03 electron. In our tests an imbalance of under 0.2 electron followed the gradient poorly.", "Where the asymmetry is near 1, Vzz's sign and axis say little."]}, "run_times": {"this_property": ["r²SCAN+rVV10 single point with electric field gradients (28 atoms, 4×4×4 k-mesh): 24 s on 16 vCPUs (AMD EPYC).", "r²SCAN+rVV10 single point (28 atoms, 4×4×4 k-mesh): 30 s on 16 vCPUs (AMD EPYC).", "Together these used 14 vCPU-minutes."]}}